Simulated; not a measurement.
{"step": "SiHCl3* → SiHCl2* + Cl*", "covered_by": "Me-amd*, 5 in the cell, or 3.2 a nm²", "abbreviations": {"Me-amd": "N,N'-dimethylacetamidinate, C4H9N2"}, "face": "CoSi(100)", "about": "Part of a network of reactions for the thermal atomic layer deposition of CoSi on itself. The slab was cut from the crystal at rev-vdW-DF2's lattice (a = 4.419 Å), and is 7.5 Å thick, with its lowest 50% of atoms held and Co and Si outermost. In rev-vdW-DF2 it had the lowest surface energy, by only 1 to 3%, of 29 endings of 6 low-index faces that aren't polar, each in its smallest cell, at chemical potentials midway between those of the film's equilibria with its two neighbouring solids. In rev-vdW-DF2's tests of this slab with Cl, CO and an adatom, a finer k-mesh than the energies' moved an energy of adsorption by up to 0.008 eV (0.5%), a wider cell (where the site was the same) by 0.005 eV (0.3%), and more held layers by 0.01 eV (0.7%), where the percentages are of those energies' mean size. The clean slab has no moment in rev-vdW-DF2, but r²SCAN+rVV10 has a magnetic state that is 20 meV an atom lower, which isn't used.", "method": "Plane-wave PAW DFT in our DFT code. rev-vdW-DF2 made the structures and vibrations, from starts that learned potentials proposed, and r²SCAN+rVV10, optB88-vdW and RPBE are single points on those structures. optB88-vdW is close kin to rev-vdW-DF2, so their agreement shows little. RPBE has no dispersion, so it binds large fragments too weakly, to the slab and to each other. A star marks what is adsorbed. Energies are electronic, with no zero-point energy unless they say so. PET-MAD ran with D3 dispersion. The slab is Co64Si64, with its lowest 64 atoms held, in a cell of 1.56 nm² by 27.5 Å, with a dipole correction. Its k-mesh is 2×2 shifted for structures and 2×2 shifted for energies, which are extrapolated from a Gaussian smearing of 0.2 eV. Each energy had a search for lower electronic states. rev-vdW-DF2's also tested for a magnet, and the other methods have spin only where it found one. In a bond or a structure the slab's atoms are marked (s) and the layer's (l), and z is from the slab's highest atom under the layer alone. Atoms count as bonded within 1.22 times the sum of their covalent radii plus 0.1 Å, and hollows of different stacking aren't told apart. Wavenumbers are with the slab held still, so by the reduced mass the stretch of a bond to one of its atoms is too low, by up to about half where that atom is much the lighter. The layer is held still too, so the stretch of a heavy atom's bond to one of its light atoms can be several times too low. The layer's copies are spectators, and whatever the equation names is added to them. Every structure has that same count, which stay whole on the slab but are arranged anew, and its energy is taken against the layer alone, as its own search arranged it, which needn't be the lowest way. What is added can squeeze the spectators into the rest of a small cell, which can cost more than on a wide face at this coverage. Only a metal atom that is added, bare or in a complex, may bond to spectators, and not if one of its ligands is their like. Any other bond to one counts as another species, and so as another step. Whether such a layer would form, or last at a process's temperature, isn't tested here. Each reactant and product is at its lowest found, in a cell of its own with the whole layer. But SiHCl3* was sought by landing the free molecule, so a lower form may lie behind a barrier. A path may pass through such a form, and the values still count from the given one.", "the_layer_alone_in_rev-vdW-DF2": {"copies_by_their_bonds": {"N to 1 Co; N to 1 Si": 5}}, "search": "The learned potential PET-MAD began 18 scans and 40 guesses with the bonds half made, tried tops in 144 further arrangements of the spectators, and refined the lowest. DFT tried 3 of its lowest paths, and a lower one may exist. Moves between sites, of the spectators too, are taken to be faster than the step.", "known_errors": ["Against 15 barriers of small molecules on Ru, Rh, Ir and NiAl, derived from measurements (three are those of functionals that match molecular beams, one of them RPBE), the mean absolute error was 0.41 eV (46% of the mean size) in rev-vdW-DF2, 0.50 (55%) in r²SCAN+rVV10, 0.35 (39%) in optB88-vdW and 0.16 (18%) in RPBE. On average rev-vdW-DF2 put the 7 from the gas 0.56 eV (77%) too low, the 5 splittings on the surface 0.29 eV (31%) too low and the 3 recombinations 0.28 eV (22%) too high. In rev-vdW-DF2, 29 differences between them of over 0.2 eV (0.87 on average) were 58% off, and 86% had the right sign. So rev-vdW-DF2 missed our pass mark (0.2 eV and 25%, with differences under 50% off and 85% right in sign). RPBE met it. Trends between faces are barely tested. No measured case had a halogen, a precursor or a large ligand, or was on Mo or a silicide.", "That check is of clean faces. Among spectators only two values were checked, water's binding among O on Ru and CO's barrier to burning among O on Rh (with 0.44 of a layer, against the measured 0.5), and the mean absolute error was 0.18 eV (20% of the mean size) in rev-vdW-DF2, 0.33 (37%) in r²SCAN+rVV10, 0.18 (21%) in optB88-vdW and 0.27 (30%) in RPBE. These are too few for a pass.", "A lower arrangement may exist. A fragment that is no step's reactant has seldom had such a start.", "Of 161 random states and tops on covered faces, a search twice as long from another seed found one lower by over 0.1 eV for 29 (18%), by 1.12 eV at most, and only a higher one for 25. It found one for 1 of the 2 that had none.", "In 14 random cases with no spin in the narrower cells, VASP's r²SCAN+rVV10 gave the saddles' heights over their two ends within 0.008 eV of this program's on average (1.0% of their mean size), and 0.04 eV at worst."], "outcome": "The top is a saddle that was converged on DFT's forces, with a negative curvature along its mode. DFT relaxations from its two sides gave the structures before and after it. Those could stop at 0.05 eV/Å, so either may be a shelf and no true minimum.", "top_above_the_reactants_eV": {"covered": {"rev-vdW-DF2": 0.59, "r²SCAN+rVV10": 0.74, "optB88-vdW": 0.54, "RPBE": 1.17, "range": "0.63 eV, 83% of their mean size (0.20 eV without RPBE)"}}, "top_above_the_free_molecule_eV": {"covered": {"rev-vdW-DF2": 0.03, "r²SCAN+rVV10": 0.14, "optB88-vdW": -0.19, "RPBE": 1.21, "range": "1.40 eV, 357% of their mean size (0.33 eV without RPBE)", "signs": "differ"}, "clean": {"r²SCAN+rVV10": -1.27, "optB88-vdW": -0.98, "RPBE": 0.11}}, "top_above_the_products_eV": {"covered": {"rev-vdW-DF2": 1.12, "r²SCAN+rVV10": 1.51, "optB88-vdW": 1.06, "RPBE": 0.07, "range": "1.44 eV, 153% of their mean size (0.45 eV without RPBE)"}, "clean": {"r²SCAN+rVV10": 0.88, "optB88-vdW": 0.73}}, "reaction_energy_eV": {"covered": {"r²SCAN+rVV10": -0.77, "optB88-vdW": -0.52, "RPBE": 1.1, "signs": "differ, but only by RPBE's"}, "clean": {"r²SCAN+rVV10": -0.89, "optB88-vdW": -0.51, "RPBE": -0.68}}, "rates": {"about": "By transition-state theory, at kT/h over the highest in free energy of the top and the two sides, with no tunnelling, diffusion or count of equivalent paths. Where two fragments meet, a constant is per site, and is to be multiplied by both coverages. The adsorbate's atoms vibrate harmonically on a rigid slab, with imaginary modes and those under 50 cm⁻¹ raised to that, which understates the entropy of what is loosely bound. They leave out the layer's own vibrations and the entropy of its arrangements.", "°C": [200, 300, 400], "forward": {"rev-vdW-DF2_zero_point_change_to_the_top_eV": -0.08, "rev-vdW-DF2_prefactor_over_the_top_at_300_°C_per_s": "9.5e+12", "log10_rate_constant_per_s": {"rev-vdW-DF2": [7.6, 8.6, 9.3], "r²SCAN+rVV10": [5.9, 7.2, 8.1], "optB88-vdW": [8.1, 9.0, 9.7], "RPBE": [0.3, 2.4, 3.9], "range": [7.8, 6.6, 5.8], "range_without_RPBE": [2.2, 1.8, 1.6]}}, "backward": {"rev-vdW-DF2_zero_point_change_to_the_top_eV": -0.06, "rev-vdW-DF2_prefactor_over_the_top_at_300_°C_per_s": "1.5e+14", "log10_rate_constant_per_s": {"rev-vdW-DF2": [2.8, 4.9, 6.3], "r²SCAN+rVV10": [-1.4, 1.4, 3.4], "optB88-vdW": [3.4, 5.4, 6.7], "RPBE": [13.0, 13.1, 13.1], "range": [14.4, 11.7, 9.7], "range_without_RPBE": [4.8, 4.0, 3.3]}}, "from_the_gas": {"about": "Of an ideal gas that is trapped at every collision, and then either leaves or takes this step, on 15 sites a nm². It assumes a free way to where the path begins, which may be a ready hole in the layer, so the real chance may be orders of magnitude lower.", "collisions_per_site_and_s_at_10_Pa": [6900.0, 6300.0, 5800.0], "log10_chance_per_collision_if_the_way_in_is_free": {"rev-vdW-DF2": [-3.1, -2.9, -2.8], "r²SCAN+rVV10": [-4.3, -3.9, -3.6], "optB88-vdW": [-0.8, -1.0, -1.2], "RPBE": [-16.8, -14.4, -12.7], "range": [16.0, 13.4, 11.5], "range_without_RPBE": [3.5, 2.9, 2.4]}}}, "in_rev-vdW-DF2": {"apart": {"SiHCl3*": "it lies clear of the slab", "Cl*": "Cl to 1 Co", "SiHCl2*": "Si to 1 Co and 1 Si"}, "along_the_path": {"before": {"eV_against_the_top_on_the_structures_mesh": -0.52, "parting_Cl1–Si2_Å": 2.03, "bonded": "it lies clear of the slab"}, "top": {"eV_against_the_top_on_the_structures_mesh": 0.0, "parting_Cl1–Si2_Å": 2.69, "bonded": "Cl to 1 Co"}, "after": {"eV_against_the_top_on_the_structures_mesh": -0.05, "parting_Cl1–Si2_Å": 3.4, "bonded": "Cl to 1 Co"}}, "at_the_top": {"bonds_to_the_slab_Å": {"Cl1–Co(s)": [2.29]}, "own_bonds_Å": {"Cl1–Si2": 2.69, "Si2–H3": 1.52, "Si2–Cl4": 2.14, "Si2–Cl5": 2.14}, "bader_charge_e": -0.78, "bader_charges_e": {"Si2": 1.86, "H3": -0.62, "Cl4": -0.75, "Cl5": -0.75}, "work_function_eV": {"the_layer_alone": 2.56, "with_it": 3.73}, "wavenumbers_cm-1": "103i 30 37 43 50 56 99 140 162 181 404 442 607 673 1935", "to_the_nearest_spectators_Å": ["Cl1–H(l) 2.42", "Cl1–H(l) 2.66", "Cl1–H(l) 2.66"]}}, "notes": ["SiHCl3* is bound differently on the clean face (Si to 1 Co; Cl to 1 Co (×2)), so the two faces' values are of unlike states.", "Some of the clean face's values are from a cell of another width.", "The two faces' tops are bound in unlike ways, so their difference includes a change of path."], "doubts": ["Some of these results are doubtful; see the notes after them."], "notes_on_the_results": {"doubts": ["SiHCl3* on the clean face has a pose 0.54 eV lower in rev-vdW-DF2 that counts as broken, though its Si–H distance is only 1.91 Å, so its energy depends on where a bond is taken to end.", "In rev-vdW-DF2 4 of 5 starts of SiHCl3* on the clean face didn't stay as they were. The lowest of those became SiCl3* + H*, 0.54 eV below the given state, which may be short-lived.", "On PET-MAD 16 of 112 starts of SiHCl3* on the clean face broke up, so it may split as it lands. Its state is only the lowest that stayed whole.", "The way on from there wasn't followed, so the barrier may be too low.", "Past the top one product has yet to bond to the surface. DFT didn't follow the rest of the way, so the barrier may be too low."]}, "run_times": ["a search for a fragment's layers with the learned potential PET-MAD (248 atoms): 10,028 s on 16 vCPUs (AMD EPYC).", "anneals by molecular dynamics, and relaxations with a learned potential, and not DFT (203 atoms): 44 s on one shared H100.", "relaxations with a learned potential, and not DFT (203 atoms): 2 s on one shared H100.", "rev-vdW-DF2 relaxation of a slab in our DFT code, 4 runs (203 atoms): 464 to 829 s each on 16 vCPUs (AMD EPYC).", "rev-vdW-DF2 single point on a slab in our DFT code, with a search for lower electronic states, 3 runs (203 to 208 atoms): 127 to 2,764 s each on 16 vCPUs (AMD EPYC, Intel Xeon).", "a search for a fragment's poses with the learned potential PET-MAD (133 atoms): 1,006 s on 16 vCPUs (AMD EPYC).", "a search for a step's saddles with the learned potential PET-MAD, 2 runs (133 to 208 atoms): 2,263 to 7,793 s each on 16 vCPUs (AMD EPYC, Intel Xeon).", "a search for a fragment's poses among spectators with the learned potential PET-MAD (208 atoms): 2,064 s on 16 vCPUs (Intel Xeon).", "rev-vdW-DF2 search for a saddle and its ends in our DFT code, with the learned potential PET-MAD choosing the steps (208 atoms): 2,697 s on 16 vCPUs (AMD EPYC).", "r²SCAN+rVV10 single point on a slab in our DFT code, with a search for lower electronic states, 2 runs (203 to 208 atoms): 393 to 444 s each on 16 vCPUs (Intel Xeon).", "optB88-vdW single point on a slab in our DFT code, with a search for lower electronic states, 2 runs (203 to 208 atoms): 97 to 118 s each on 16 vCPUs (AMD EPYC, Intel Xeon).", "RPBE single point on a slab in our DFT code, with a search for lower electronic states, 2 runs (203 to 208 atoms): 61 to 82 s each on 16 vCPUs (AMD EPYC).", "rev-vdW-DF2 force constants of an adsorbate by finite differences in our DFT code (208 atoms): 1,231 s on 16 vCPUs (Intel Xeon)."]}